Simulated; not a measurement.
{"formula": "Na3Sc3RuO8", "space_group": "R-3m", "property": "band gap", "method": {"name": "HSE06, without phonons or spin–orbit coupling", "program": "dft", "known_error": "In our one test on a magnet of a 4d or 5d metal HSE06's gap was about 2 eV wider than the measured one, and in 44 magnetic insulators of 3d metals it missed by 0.7 eV on average."}, "notes": ["Whether the gap is direct is judged in the zone of the magnetic cell, which is twice as large as the crystal's primitive cell and folds its bands.", "The remaining notes are on the crystal's structure and ground state.", "r²SCAN can choose the wrong magnetic order, or give one to a crystal that really has none."], "caution": "Some of these results are doubtful; see the notes after them.", "structure": {"cell": {"a": 6.248, "c": 16.269}, "sites": [["Na", "9d", 0.5, 0, 0.5], ["Sc", "9e", 0.5, 0, 0], ["Ru", "3a", 0, 0, 0], ["O", "6c", 0, 0, 0.266], ["O", "18h", 0.1599, 0.8401, 0.0654]], "relaxed_in": "r²SCAN", "starting_structure": "a calculated one from the Alexandria database"}, "values": {"band_gap_eV": 2.05, "gap_type": "indirect", "least_direct_gap_eV": 2.12}, "ground_state": {"method": "r²SCAN", "program": "dft", "energy_above_hull_meV_per_atom": 22, "band_gap_eV": 0.53, "magnetic_order": "antiferromagnetic"}, "notes_on_the_results": {"notes": ["HSE06 can hold up moments and open a false gap in a compound of a 4d or 5d metal that is really a metal, as many ruthenates and molybdates are.", "The remaining notes are on the crystal's structure and ground state.", "In its magnetic order, a distortion strains the crystal by up to 0.4% and shifts atoms by up to 0.03 Å, which is averaged out in the structure that is given.", "The ground state leaves out spin–orbit coupling, which is strong on Ru, and can change or remove the moments, and with them the order and any gap."]}, "run_times": {"this_property": ["HSE06 single point with band energies (30 atoms, 24 k-points, bands at 6 k-points, spin-polarised): 94 s on 16 vCPUs (AMD EPYC)."]}}